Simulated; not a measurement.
{"formula": "NbO2", "space_group": "I4_1/a", "property": "point defect", "of": {"defect": "N on O's site", "site": ["O", "16f", 0.0127, 0.3742, 0.9897]}, "method": {"name": "HSE06 supercell at one k-point, with the atoms held where r²SCAN left them after a search in PBEsol, and corrected for its size", "program": "VASP 6.6.1, with our DFT code for the band gap and the permittivities, and pydefect 0.10.1 for the correction", "known_error": "Only two deep acceptors' levels were checked, which were 0.06 and 0.13 eV deeper than measured."}, "notes": ["Only the nearest neighbours are listed, so longer bonds may be left out."], "caution": "Some of these results are doubtful; see the notes after them.", "values": {"host_band_gap_eV": 1.5, "stable_charges": null, "transition_levels": [{"charges": "+1/-1", "above_valence_band_eV": null, "below_conduction_band_eV": null}]}, "structure": {"origin_choice": 2, "cell": {"a": 13.728, "c": 5.99}, "sites": [["Nb", "16f", 0.1139, 0.1244, 0.4736], ["Nb", "16f", 0.1251, 0.3845, 0.2206], ["O", "16f", 0.0127, 0.3742, 0.9897], ["O", "16f", 0.0259, 0.3757, 0.5032], ["O", "16f", 0.1251, 0.0129, 0.2572], ["O", "16f", 0.125, 0.0238, 0.7486]], "relaxed_in": "r²SCAN", "starting_structure": "a measured one from the Crystallography Open Database"}, "ground_state": {"method": "r²SCAN", "program": "our DFT code", "energy_above_hull_meV_per_atom": 0, "magnetic_order": "none"}, "notes_on_the_results": {"notes": ["The perfect crystal gains by a distortion that a defect or a carrier set off in another calculation, so it is probably unstable at 0 K, and these numbers are for the undistorted form.", "Charges from +1 to −1 were calculated, in a supercell of 96 atoms whose images lie 10.2 Å apart. There, at one mean-value k-point, away from Γ, VASP relaxed nine defect structures with PBEsol, and then, with r²SCAN, the best at each charge that the defect held. A relaxation stops, often at its first step in the second functional, once it is predicted to gain under 4 meV more in the first or 8 meV in the second, and that gain is counted. One that runs out of steps may have up to 50 meV left. The size correction (after Kumagai and Oba) uses a static permittivity of 22 to 36 by axis. Of three sites it is on the one that is lowest at a charge of −1, by 0.11 and 0.38 eV in PBEsol. Its other charges were started only there, and on another site its levels may differ. Of the four sites that O has, only three were calculated.", "VASP then ran HSE06 on two of the defect's structures and on the perfect cell, with the atoms held. Those are the states that were stable in r²SCAN or might become so, and the hybrid hasn't tested any other charge. The valence-band top is the perfect cell's highest level, moved by r²SCAN's step from its k-point to the true top, and the gap of 1.5 eV is HSE06's by our DFT code.", "The study in r²SCAN has these doubts. At a charge of +1, but for the move of the valence-band top to HSE06's, holes are bound hardly more deeply than in the perfect crystal, if at all, and may lie on the host. So that charge isn't counted. Whether a charge more positive than −1 is stable isn't known, since that turns on an energy that this method can't give. The hybrid ran only on its structures, so a level beside a charge of +1 isn't settled here either.", "As the Fermi level rises through the gap, the defect's charge seems to go from +1 to −1. (+1/−1) isn't settled: at a charge of 0, not every starting structure settled in the search for a distortion that traps its electron. Whatever that state's energy, the charges +1 and −1 cross 0.78 eV above the valence-band top and 0.72 eV below the conduction-band bottom, so the donor level is at least that deep. The charge of −1 may not be stable at all, since the state at a charge of 0 may lie lower.", "Counting from the valence-band top, the study from r²SCAN's energies, in the same gap, has (+1/−1) unsettled at 0.80 eV. Not all of that study's levels are settled.", "At a charge of −1, it has 3 Nb at 1.92 to 2.07 Å, where O had 3 Nb at 2.01 to 2.08 Å. At a charge of +1, it has 3 Nb at 1.95 to 2.16 Å, where O had 3 Nb at 2.01 to 2.08 Å.", "Not every starting structure settled in the search for a distortion that traps an electron at a charge of +1, so a lower state at a charge of 0 may have been missed.", "Another form of this crystal is 3 meV per atom lower, so this one may be unstable to a distortion that this supercell can't hold.", "The remaining notes are on the crystal's structure and ground state.", "At its size, the gap in r²SCAN is typically 20 to 40% too narrow, by our tests, and can be under half the real one."]}, "run_times": {"this_property": ["Our DFT code, r²SCAN single point (48 atoms, 24 k-points): 34 s on 4 vCPUs (AMD EPYC).", "Our DFT code, HSE06 single point with band energies, 2 runs (48 atoms, 24 k-points, bands at 1 k-point): 2.9 to 3.3 min each on 32 vCPUs.", "Our DFT code, r²SCAN single point with band energies (48 atoms, 45 k-points, bands at 4 k-points): 27 s on 16 vCPUs (Intel Xeon).", "Our DFT code, r²SCAN DFPT Γ-point phonons, permittivity and Born charges with their ground state (48 atoms, 81 k-points, 160-point k-mesh for the field's response in a reduced basis): 36 min on 32 vCPUs (AMD EPYC).", "pydefect, finite-size charge corrections, 16 runs: 2 to 4 s each on 4 vCPUs (Intel Xeon), summing to 35 s.", "Its runs, timed or not, include those on the perfect crystal, and the semilocal search for the defect's structures."]}}